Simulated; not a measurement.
{"formula": "MgFeO(BO3)", "space_group": "Pnma", "property": "effective masses", "method": {"name": "r²SCAN+U without spin–orbit coupling or phonons, as the bare bands' conductivity masses, averaged over each edge's carriers at 300 K", "program": "The DFT code and BoltzTraP2 26.3.1"}, "notes": ["A carrier's mass is the harmonic mean over directions.", "The distance to the next band is the least at one k-point, among the states within 0.1 eV of the edge.", "The masses are averaged over magnetic domains.", "The moments are held in their order, which a real crystal may have lost at 300 K. Another order, even of nearly the same energy, can halve or double a heavy mass.", "Values are capped at 50 mₑ. A heavier mass is only rough, and the interpolation's noise can make it far too light.", "These masses can depend strongly on the U, and with the same U two codes differed by a quarter in one of our tests. Real carriers in such a crystal may hop as small polarons, which are left out.", "The remaining notes are on the crystal's structure and ground state.", "In our tests on oxides, the gap in r²SCAN with a U missed measured ones by 0.5 eV on average, and was about as often too wide as too narrow.", "r²SCAN+U can choose the wrong magnetic order, or give one to a crystal that really has none."], "caution": "Some of these results are doubtful; see the notes after them.", "values": {"electron_mass_mₑ": "over 50", "electron_masses_by_direction_mₑ": {"along b": "over 50", "along a": "over 50", "along c": "over 50"}, "electron_density_of_states_mass_mₑ": 28, "effective_density_of_conduction_states_at_300_K_per_cm3": 3.6e+21, "distance_to_the_next_conduction_band_of_its_spin_eV": 0.0, "hole_mass_mₑ": 3.5, "hole_masses_by_direction_mₑ": {"along c": 1.6, "along b": 7.1, "along a": 13}, "hole_density_of_states_mass_mₑ": 6.1, "effective_density_of_valence_states_at_300_K_per_cm3": 3.8e+20, "distance_to_the_next_valence_band_of_its_spin_eV": 0.0}, "structure": {"cell": {"a": 9.279, "b": 3.099, "c": 9.394}, "sites": [["Mg", "4c", 0.1023, 0.25, 0.1858], ["Fe", "4c", 0.116, 0.25, 0.5721], ["B", "4c", 0.1678, 0.25, 0.8724], ["O", "4c", 0.008, 0.25, 0.3853], ["O", "4c", 0.0236, 0.25, 0.8665], ["O", "4c", 0.24, 0.25, 0.0031], ["O", "4c", 0.248, 0.25, 0.7465]], "relaxed_in": "r²SCAN+U (U = 2.5 eV on Fe)", "starting_structure": "a calculated one from the Materials Project"}, "ground_state": {"method": "r²SCAN+U", "program": "dft", "energy_above_hull_meV_per_atom": 8, "magnetic_order": "antiferromagnetic"}, "notes_on_the_results": {"notes": ["Electrons: 62 mₑ along b, 140 along a and 170 along c, with a harmonic mean of 100. Their density-of-states mass, with all bands and valleys, is 27.5 mₑ. At the edge's own wavevector, the next band of its spin lies 0.04 eV higher. Among the states within 0.1 eV of the edge, that vertical distance falls to zero.", "Two bands of one spin meet at the valence top, to within 5 meV.", "The magnetic cell is twice as large as the crystal's primitive cell. That folds the bands, so the next band can be the same one, brought from another wavevector."], "on_the_method": {"known_error": "We have no test on magnets or on bands as narrow as its electrons' and holes', whose masses depend strongly on the functional and the U, and whose real carriers often hop as small polarons."}}, "run_times": {"this_property": ["r²SCAN+U single point with band energies, 8 runs (56 atoms, 72 k-points, spin-polarised): from 39 s (bands at 1 k-point) to 4.1 min (bands at 160 k-points) on 16 vCPUs (AMD EPYC), summing to 19 min.", "BoltzTraP2, band interpolation and Boltzmann transport (56 atoms, 40 bands, 505 irreducible k-points): 12 s on 4 vCPUs (AMD EPYC).", "Together these used 5.2 vCPU-hours."]}}